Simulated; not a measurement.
{"formula": "TiPd5Zn4", "space_group": "P4/mmm", "property": "electric field gradients and quadrupole couplings", "method": {"name": "r²SCAN", "program": "our DFT code", "known_error": "In our tests on 74 crystals, none a known magnet or with a U, 83 quadrupole couplings lay typically 10% from the measured ones, but small ones can be far off, and in four salts with nearly degenerate d orbitals Fe's Mössbauer splittings were mostly 1.6 to 3 times too large."}, "notes": ["The gradients are for atoms at rest. Vzz is the tensor's principal value of largest size. A coupling is the size of eQVzz/h, for the isotope's tabulated quadrupole moment Q (Stone, IAEA, INDC(NDS)-0833, 2021). A site's number counts its element's sites in the structure's order.", "The gradients are those of the magnetic state, whose order, uneven filling of the orbitals or slight distortion can give a site a gradient or an asymmetry that the structure's symmetry forbids. Where it makes a site's atoms differ, the largest is given. An NQR line leaves out the hyperfine field of that order, which would split it.", "The remaining notes are on the crystal's structure and ground state.", "r²SCAN can give a metal moments that are too large, or that the real one lacks, and can choose the wrong order."], "caution": "Some of these results are doubtful; see the notes after them.", "structure": {"cell": {"a": 2.88, "c": 17.155}, "sites": [["Ti", "1a", 0, 0, 0], ["Pd", "1d", 0.5, 0.5, 0.5], ["Pd", "2h", 0.5, 0.5, 0.1086], ["Pd", "2h", 0.5, 0.5, 0.3046], ["Zn", "2g", 0, 0, 0.2072], ["Zn", "2g", 0, 0, 0.4024]], "relaxed_in": "r²SCAN", "starting_structure": "a calculated one from the Alexandria database"}, "values": {"sites": {"Ti": {"Vzz_1e21_V_per_m2": 0.29, "asymmetry": 0.0, "isotope": "49Ti", "quadrupole_coupling_size_MHz": 1.72, "highest_NQR_line_MHz": 0.368}, "Pd1": {"Vzz_1e21_V_per_m2": 4.6, "asymmetry": 0.0, "isotope": "105Pd", "quadrupole_coupling_size_MHz": 73.4, "highest_NQR_line_MHz": 22.0}, "Pd2": {"Vzz_1e21_V_per_m2": null}, "Pd3": {"Vzz_1e21_V_per_m2": 3.57, "asymmetry": 0.0, "isotope": "105Pd", "quadrupole_coupling_size_MHz": 56.9, "highest_NQR_line_MHz": 17.1}, "Zn1": {"Vzz_1e21_V_per_m2": -1.3, "asymmetry": 0.0, "Vzz_axis": "along c", "isotope": "67Zn", "quadrupole_coupling_size_MHz": 3.84, "highest_NQR_line_MHz": 1.15}, "Zn2": {"Vzz_1e21_V_per_m2": -1.66, "asymmetry": 0.0, "Vzz_axis": "along c", "isotope": "67Zn", "quadrupole_coupling_size_MHz": 4.89, "highest_NQR_line_MHz": 1.47}}}, "ground_state": {"method": "r²SCAN", "program": "our DFT code", "energy_above_hull_meV_per_atom": 17, "magnetic_order": "antiferromagnetic", "kind_of_order_is_decided_in_this_method": false}, "notes_on_the_results": {"notes": ["In 10²¹ V/m², Vzz comes out as +1.02 (asymmetry 0.00) at Pd2. That isn't given as a value, since it changes much with the k-points.", "The gradient at Pd1 and Pd3 is what is left of large parts that cancel. In our repeats of gradients over 0.3 × 10²¹ V/m² that passed our other checks, our DFT code's and VASP's sizes differed by over a quarter at 3 of 36 sites of Pd and 12 of 55 of Pt.", "At Ti, Pd1 and Pd3, a coarser mesh of k-points may change the gradient by up to a quarter, or by 0.04 × 10²¹ V/m² where it is small.", "The remaining notes are on the crystal's structure and ground state.", "The magnetic order is undecided, since the lowest states are too close to rank with confidence."]}, "run_times": {"this_property": ["Our DFT code, r²SCAN single point with electric field gradients, 2 runs (20 atoms, spin-polarised): 28 s (288 k-points) and 44 s (648 k-points) on 16 vCPUs (AMD EPYC)."]}}